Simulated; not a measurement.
{"formula": "YSbO2S", "space_group": "P2_1/m", "property": "electric field gradients and quadrupole couplings", "method": {"name": "r²SCAN", "program": "dft", "known_error": "In our tests on 74 crystals, 83 quadrupole couplings of various elements lay typically 10% from the measured ones, and within 25% four times in five, though small ones can be far off."}, "notes": ["The gradients are for atoms at rest. Vzz is the tensor's principal value of largest size. A coupling is the size of eQVzz/h, for the isotope's tabulated quadrupole moment Q (Stone, IAEA, INDC(NDS)-0833, 2021). A site's number counts its element's sites in the structure's order.", "Spin–orbit coupling is left out, which can move the gradients at and beside Sb. In our tests it moved some heavy elements' by next to nothing, and Bi's in Bi₂Se₃ by over half.", "The remaining notes are on the crystal's structure and ground state.", "The gap in r²SCAN is typically 20 to 30% too narrow, by our tests."], "structure": {"cell": {"a": 6.267, "b": 3.899, "c": 7.572, "beta": 105.17}, "sites": [["Y", "2e", 0.2056, 0.25, 0.4314], ["Sb", "2e", 0.1805, 0.25, 0.9067], ["O", "2e", 0.9865, 0.25, 0.6451], ["O", "2e", 0.9877, 0.25, 0.1068], ["S", "2e", 0.5721, 0.25, 0.3129]], "relaxed_in": "r²SCAN", "starting_structure": "a calculated one from the Alexandria database"}, "values": {"sites": {"Y": {"Vzz_1e21_V_per_m2": 3.55, "asymmetry": 0.72}, "Sb": {"Vzz_1e21_V_per_m2": -26.1, "asymmetry": 0.33, "Vzz_axis": "at 37° to its shortest bond (to O)", "isotope": "121Sb", "quadrupole_coupling_size_MHz": 343, "highest_NQR_line_MHz": 101}, "O1": {"Vzz_1e21_V_per_m2": 5.56, "asymmetry": 0.45, "isotope": "17O", "quadrupole_coupling_size_MHz": 3.44, "highest_NQR_line_MHz": 0.995}, "O2": {"Vzz_1e21_V_per_m2": -4.35, "asymmetry": 0.11, "isotope": "17O", "quadrupole_coupling_size_MHz": 2.69, "highest_NQR_line_MHz": 0.806}, "S": {"Vzz_1e21_V_per_m2": -1.28, "asymmetry": 0.48, "isotope": "33S", "quadrupole_coupling_size_MHz": 2.15, "highest_NQR_line_MHz": 1.12}}}, "ground_state": {"method": "r²SCAN", "program": "dft", "energy_above_hull_meV_per_atom": 85, "magnetic_order": "none"}, "notes_on_the_results": {"notes": ["By Löwdin's projections, Sb's p orbital along the axis of Vzz holds 0.77 electrons, and the two across it 0.55 each on average. These counts move charge from anions to cations, so they compare only between sites with like neighbours, and to about 0.03 electron. In our tests such counts followed large changes of a gradient, but not always those of about 10%."]}, "run_times": {"this_property": ["r²SCAN single point with electric field gradients (10 atoms, 200 k-points): 14 s on 4 vCPUs (AMD EPYC).", "r²SCAN single point (10 atoms, 200 k-points): 19 s on 4 vCPUs (AMD EPYC).", "Together these used 2.2 vCPU-minutes."]}}